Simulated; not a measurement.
{"material": "amorphous SiO₂/largely crystalline HfO₂ with an oxide layer of 75% P and 25% In", "family": "dipole layers between amorphous silica and largely crystalline hafnia", "design": {"dopant": "P", "codopant": "In", "share": 25}, "added_cations_1e14_per_cm2": {"In": 1.81, "P": 5.44}, "method": "Learned potentials made this structure. NEP89 quenched the two films, and PET-MAD relaxed them, and then, with every mass set to 25 u, melted the middle of the stack at 5000 K, held it at 3200 K for 4.5 ps, cooled it to 1400 K in 9 ps and then to 100 K, and relaxed it. r²SCAN at 500 eV (PAW, Γ point, dipole correction) then relaxed it for up to 12 steps, towards 0.12 eV/Å. Atoms tagged 0 stayed where the potentials put them, and those tagged 2 moved as one body. The undoped stacks' and crystalline oxides' values were calculated beforehand in the DFT code, with the same PAW files. A threshold shift is the vacuum step of a blank, which is the same stack with a layer of HfO₂, less this stack's. In trials with P alone, no chain of bonds joined the silica to the hafnia in 3 of 16 cells. The shift of such a cell is that of two separate faces with the oxide between them, and not of a bonded gate stack.", "check_against_measurements": "This method missed its check: for six elements, differences between mean shifts were 0.32 V off, where 0.25 was allowed and predicting no change gives 0.44. That supports a large change's direction, and not its size. The other quantities are unchecked. No measured shift was compared for In. No measured shift was compared for P.", "limits": "There is no silicon channel, gate metal or fixed charge, and the layer was put at the interface by hand. The potentials have no explicit long-range electrostatics. PET-MAD's energies favour large dipoles more than r²SCAN's do, so it probably exaggerates differences between layers. The slab's free faces can set its gap. The melt's height is fixed by an assumed volume for each oxide, which the added thickness mostly repeats.", "note": "This is one small glass. Its step scatters from glass to glass by 0.6 to 1.2 V, depending on the layer, so only the mean of many is a prediction. A state's shares are as the DFT code divides it among the atoms, and another division would give other shares.", "zero_of_the_shifts": "The blank only adds HfO₂ to HfO₂, which should shift nothing, yet its vacuum step lies 0.26 ± 0.05 V from that of the stack with no layer, for an unknown cause. So the zero of these shifts is unsure by about that much, and those from the blank were mostly more negative than the measured ones.", "threshold_shift_of_all_cells_V": {"mean": -0.354, "standard_error": 0.098, "cells": 124, "mean_from_the_stack_with_no_layer": -0.081}, "r2SCAN": {"vacuum_step_hafnia_less_silica_eV": -0.284, "slab_gap_eV": 3.157, "highest_filled_state_shares": {"O": 0.96, "Si": 0.0, "Hf": 0.04, "P": 0.0, "In": 0.0}, "lowest_empty_state_shares": {"O": 0.52, "Si": 0.04, "Hf": 0.01, "P": 0.03, "In": 0.4}, "threshold_shift_V": -1.144, "largest_force_left_eV_per_angstrom": 0.12, "dopants": {"In": {"effective_coordination_number": 4.8, "oxygen_bond_angstrom": 2.145, "share_of_its_oxygens_on_Si": 0.1, "share_of_its_oxygens_on_Hf": 0.4}, "P": {"effective_coordination_number": 3.86, "oxygen_bond_angstrom": 1.537, "share_of_its_oxygens_on_Si": 0.05, "share_of_its_oxygens_on_Hf": 0.59}}, "Si_O_Si_bridges": 47, "oxygens_on_one_Si": 2, "O_O_bonds": 0}, "structure_from_the_learned_potentials": {"cell_angstrom": [10.5, 10.5, 30.0], "elements": "O Si Si Si O O O Si O O O Si Si O Si O Si Si Si O Si O O Si O O O Si Si O O O O O Si O O Si O O Si O O O O Si O O Si O O O O Si O Si O O O Si Si O O Si O O O O O O O O O O O O O O O Hf O O O Hf O O O Hf O O Hf O Hf O O O O Hf O O O Hf O O Hf O O Hf Hf Hf O O O Hf O Hf O O O O O Hf Hf Hf Hf O O O Hf Hf O O Hf O O O Hf Hf Hf O Hf O O O O P In P O In O O O O O O O O O O O P O O O P O O P P", "tags": "00111100000110111001000110100110001110100111110011010100111110001101111012212111111212121221211121122221122121122121221212122111122212221121222111111111111111111111111111", "positions_angstrom": [[3.377, 3.662, 5.867], [4.443, 4.417, 6.851], [7.114, 6.53, 9.02], [4.969, 0.631, 12.596], [7.311, 6.911, 12.224], [10.4, 3.126, 11.894], [4.053, 10.207, 8.316], [3.452, 9.07, 7.313], [10.32, 10.194, 5.681], [0.429, 7.787, 6.964], [9.6, 4.135, 7.179], [3.266, 8.889, 12.066], [3.949, 0.219, 9.855], [0.727, 4.237, 5.223], [4.662, 3.666, 12.402], [3.682, 10.21, 12.998], [0.853, 7.143, 11.467], [1.226, 7.245, 8.312], [0.24, 4.218, 8.297], [4.812, 3.473, 10.813], [5.361, 7.169, 6.795], [0.87, 9.965, 8.136], [9.397, 2.346, 5.19], [8.378, 7.889, 11.401], [0.72, 1.456, 9.938], [4.699, 8.564, 6.409], [6.185, 9.381, 15.676], [9.644, 3.925, 5.592], [10.428, 0.563, 8.811], [1.867, 8.099, 12.316], [9.225, 10.348, 9.6], [4.219, 6.012, 6.728], [7.773, 5.666, 7.823], [6.551, 6.678, 5.803], [0.722, 1.712, 11.564], [5.18, 0.451, 10.967], [9.792, 3.847, 9.587], [0.819, 9.331, 6.636], [4.905, 2.204, 13.051], [2.749, 7.837, 8.151], [1.814, 3.294, 6.07], [8.166, 7.478, 9.831], [2.062, 2.38, 12.176], [4.499, 7.841, 12.166], [5.776, 4.886, 12.743], [1.93, 4.121, 11.856], [6.019, 4.172, 6.458], [0.948, 5.666, 8.409], [8.928, 0.276, 11.143], [6.276, 0.028, 13.431], [9.992, 1.498, 7.557], [9.833, 7.483, 11.938], [1.41, 1.772, 5.66], [3.637, 3.272, 9.706], [2.364, 9.515, 6.185], [7.235, 5.285, 6.313], [1.128, 5.565, 11.882], [3.366, 1.698, 9.592], [0.88, 7.585, 9.895], [9.092, 3.311, 10.945], [6.92, 5.417, 11.664], [4.112, 3.984, 8.376], [5.928, 7.349, 8.323], [10.37, 1.303, 5.976], [6.429, 5.57, 10.144], [8.35, 1.83, 10.975], [1.483, 3.366, 7.668], [8.102, 9.48, 11.681], [3.037, 9.605, 10.6], [8.138, 4.377, 11.66], [2.32, 4.041, 10.271], [8.346, 4.826, 5.197], [9.847, 2.658, 15.456], [3.361, 5.352, 22.993], [10.359, 0.101, 22.99], [8.616, 1.348, 21.116], [6.859, 7.879, 22.802], [3.793, 1.822, 19.29], [5.285, 4.039, 20.943], [5.004, 5.25, 19.526], [4.868, 9.228, 20.772], [1.66, 1.309, 21.187], [2.554, 9.508, 19.721], [10.36, 3.878, 24.378], [1.461, 7.131, 21.153], [8.608, 2.584, 24.75], [8.643, 3.796, 20.419], [1.61, 1.214, 23.272], [2.369, 1.699, 17.305], [5.109, 7.836, 24.758], [3.361, 3.876, 24.375], [8.379, 10.307, 14.813], [5.112, 1.213, 23.272], [8.812, 3.72, 17.526], [3.189, 6.208, 19.428], [4.738, 7.546, 17.3], [3.358, 2.625, 22.789], [8.655, 0.092, 19.438], [5.323, 1.289, 21.241], [1.614, 5.024, 24.809], [3.36, 0.098, 22.986], [8.61, 6.47, 23.289], [1.609, 2.584, 24.743], [6.562, 4.057, 18.738], [1.55, 5.296, 18.429], [8.61, 10.281, 24.806], [10.361, 5.354, 22.997], [6.644, 8.189, 20.684], [10.359, 9.133, 24.385], [3.3, 7.818, 20.652], [5.067, 6.702, 21.132], [5.11, 2.583, 24.744], [10.352, 2.629, 22.791], [8.366, 5.339, 19.216], [5.11, 5.023, 24.808], [10.124, 7.797, 20.534], [10.351, 7.88, 22.803], [8.607, 7.838, 24.764], [10.216, 6.267, 19.019], [6.859, 2.627, 22.79], [6.605, 6.678, 19.197], [8.609, 1.217, 23.275], [6.772, 2.708, 20.656], [5.112, 6.465, 23.286], [6.861, 3.876, 24.377], [7.008, 9.21, 18.839], [8.475, 9.135, 20.904], [7.093, 1.531, 19.021], [6.732, 8.036, 17.311], [3.36, 9.132, 24.381], [6.862, 5.352, 22.994], [1.611, 10.279, 24.803], [10.496, 2.51, 20.595], [5.109, 10.279, 24.804], [1.607, 7.837, 24.756], [8.612, 5.025, 24.81], [6.914, 2.49, 17.263], [3.524, 0.52, 20.7], [6.86, 9.131, 24.384], [0.996, 3.954, 19.766], [1.61, 6.466, 23.286], [6.861, 0.099, 22.99], [3.358, 7.877, 22.801], [8.494, 6.573, 20.978], [7.743, 6.157, 17.179], [7.523, 5.427, 15.828], [1.326, 10.323, 17.973], [9.782, 3.859, 16.287], [4.881, 2.321, 17.16], [5.167, 6.978, 13.853], [0.084, 10.15, 16.199], [2.799, 9.144, 16.871], [10.259, 9.18, 19.087], [3.278, 4.427, 12.786], [6.586, 1.416, 15.479], [8.429, 0.534, 17.222], [10.292, 0.466, 12.064], [3.65, 7.556, 15.065], [10.356, 1.23, 19.082], [8.603, 8.617, 16.611], [3.355, 3.99, 18.156], [3.544, 2.444, 17.908], [6.667, 4.192, 15.92], [2.347, 6.674, 17.021], [6.847, 6.552, 15.004], [6.798, 0.049, 14.908], [8.973, 5.049, 15.358], [0.544, 4.549, 16.782], [3.332, 7.754, 16.584], [9.096, 10.024, 16.266]]}, "structure_after_r2SCAN": {"cell_angstrom": [10.5, 10.5, 30.0], "elements": "O Si Si Si O O O Si O O O Si Si O Si O Si Si Si O Si O O Si O O O Si Si O O O O O Si O O Si O O Si O O O O Si O O Si O O O O Si O Si O O O Si Si O O Si O O O O O O O O O O O O O O O Hf O O O Hf O O O Hf O O Hf O Hf O O O O Hf O O O Hf O O Hf O O Hf Hf Hf O O O Hf O Hf O O O O O Hf Hf Hf Hf O O O Hf Hf O O Hf O O O Hf Hf Hf O Hf O O O O P In P O In O O O O O O O O O O O P O O O P O O P P", "tags": "00111100000110111001000110100110001110100111110011010100111110001101111012212111111212121221211121122221122121122121221212122111122212221121222111111111111111111111111111", "positions_angstrom": [[3.377, 3.662, 5.867], [4.443, 4.417, 6.851], [7.105, 6.52, 9.027], [4.773, 0.709, 12.532], [7.23, 6.962, 12.207], [10.512, 3.191, 11.874], [4.053, 10.207, 8.316], [3.452, 9.07, 7.313], [10.32, 10.194, 5.681], [0.429, 7.787, 6.964], [9.6, 4.135, 7.179], [3.101, 8.993, 11.998], [3.816, 0.285, 9.803], [0.727, 4.237, 5.223], [4.567, 3.708, 12.377], [3.48, 10.306, 12.953], [0.769, 7.161, 11.439], [1.226, 7.245, 8.312], [0.24, 4.218, 8.297], [4.686, 3.45, 10.793], [5.361, 7.169, 6.795], [0.87, 9.965, 8.136], [9.397, 2.346, 5.19], [8.306, 7.927, 11.393], [0.704, 1.46, 9.928], [4.699, 8.564, 6.409], [5.793, 9.038, 15.266], [9.644, 3.925, 5.592], [10.428, 0.563, 8.811], [1.754, 8.152, 12.271], [9.201, 10.397, 9.604], [4.219, 6.012, 6.728], [7.773, 5.666, 7.823], [6.551, 6.678, 5.803], [0.752, 1.687, 11.55], [5.012, 0.53, 10.918], [9.787, 3.868, 9.588], [0.819, 9.331, 6.636], [4.81, 2.246, 13.05], [2.749, 7.837, 8.151], [1.814, 3.294, 6.07], [8.12, 7.514, 9.818], [2.106, 2.323, 12.108], [4.389, 8.012, 12.098], [5.744, 4.829, 12.674], [1.807, 4.115, 11.813], [6.019, 4.172, 6.458], [0.948, 5.666, 8.409], [8.919, 0.318, 11.156], [6.088, -0.01, 13.251], [9.992, 1.498, 7.557], [9.758, 7.512, 11.912], [1.41, 1.772, 5.66], [3.535, 3.291, 9.674], [2.364, 9.515, 6.185], [7.235, 5.285, 6.313], [1.041, 5.592, 11.819], [3.249, 1.736, 9.438], [0.821, 7.611, 9.864], [9.129, 3.386, 10.986], [6.893, 5.433, 11.691], [4.112, 3.984, 8.376], [5.928, 7.349, 8.323], [10.37, 1.303, 5.976], [6.449, 5.541, 10.143], [8.402, 1.901, 11.046], [1.483, 3.366, 7.668], [8.065, 9.529, 11.661], [2.845, 9.722, 10.548], [8.203, 4.48, 11.693], [2.204, 4.039, 10.219], [8.346, 4.826, 5.197], [9.506, 2.488, 15.159], [2.866, 5.203, 22.812], [9.864, -0.048, 22.809], [8.12, 1.189, 20.928], [6.364, 7.731, 22.622], [3.278, 1.612, 19.048], [4.806, 3.873, 20.766], [4.508, 5.082, 19.363], [4.388, 9.07, 20.586], [1.177, 1.166, 21.009], [2.051, 9.352, 19.588], [9.865, 3.729, 24.198], [0.976, 6.96, 20.975], [8.113, 2.436, 24.569], [8.162, 3.614, 20.228], [1.115, 1.066, 23.092], [1.828, 1.566, 17.083], [4.614, 7.688, 24.577], [2.866, 3.728, 24.195], [8.048, 10.055, 14.7], [4.616, 1.065, 23.092], [8.331, 3.404, 17.257], [2.698, 6.05, 19.251], [4.305, 7.362, 17.096], [2.863, 2.477, 22.608], [8.194, -0.087, 19.262], [4.835, 1.135, 21.044], [1.119, 4.876, 24.629], [2.865, -0.05, 22.806], [8.115, 6.321, 23.109], [1.114, 2.435, 24.562], [6.068, 3.894, 18.56], [1.06, 5.137, 18.239], [8.115, 10.132, 24.626], [9.866, 5.205, 22.816], [6.15, 8.04, 20.512], [9.864, 8.985, 24.204], [2.809, 7.656, 20.485], [4.583, 6.543, 20.941], [4.615, 2.434, 24.564], [9.857, 2.481, 22.611], [7.916, 5.177, 19.089], [4.615, 4.875, 24.627], [9.646, 7.633, 20.373], [9.856, 7.732, 22.623], [8.112, 7.689, 24.584], [9.736, 6.105, 18.86], [6.364, 2.479, 22.609], [6.129, 6.509, 19.014], [8.114, 1.068, 23.094], [6.283, 2.513, 20.476], [4.617, 6.317, 23.105], [6.366, 3.728, 24.197], [6.536, 9.012, 18.634], [7.984, 8.966, 20.727], [6.618, 1.35, 18.802], [6.309, 7.742, 17.188], [2.865, 8.984, 24.201], [6.367, 5.204, 22.814], [1.116, 10.131, 24.623], [10.018, 2.343, 20.421], [4.614, 10.13, 24.624], [1.112, 7.689, 24.576], [8.117, 4.877, 24.63], [6.363, 2.382, 17.116], [3.033, 0.373, 20.521], [6.365, 8.983, 24.203], [0.491, 3.794, 19.565], [1.115, 6.318, 23.106], [6.366, -0.05, 22.809], [2.863, 7.728, 22.62], [7.999, 6.406, 20.8], [7.332, 5.868, 17.063], [7.087, 5.225, 15.671], [0.867, 10.168, 17.837], [9.331, 3.623, 16.062], [4.34, 2.202, 16.928], [4.942, 7.404, 13.928], [-0.274, 9.762, 16.036], [2.403, 9.008, 16.808], [9.8, 9.001, 18.936], [3.162, 4.451, 12.724], [6.183, 1.055, 15.5], [8.13, 0.198, 17.108], [10.292, 0.48, 12.068], [3.173, 7.482, 14.905], [9.899, 1.055, 18.923], [8.167, 8.298, 16.439], [2.831, 3.822, 17.982], [3.011, 2.286, 17.693], [6.174, 4.029, 15.713], [1.882, 6.54, 16.836], [6.461, 6.426, 14.938], [6.493, -0.184, 14.735], [8.504, 4.826, 15.156], [0.04, 4.367, 16.621], [2.875, 7.622, 16.425], [8.741, 9.686, 16.153]]}, "run_times": ["melt and quench of 2 cells with the learned potential PET-MAD, 64 runs (170 atoms): 2,141 to 4,055 s each on 4 vCPUs (AMD EPYC, Intel Xeon).", "r²SCAN relaxation, 128 runs (170 atoms): 120 to 1,456 s each on 16 vCPUs (AMD EPYC, Intel Xeon).", "HSE06 single point, 4 runs (170 atoms): 403 to 1,291 s each on 16 vCPUs (AMD EPYC, Intel Xeon)."]}